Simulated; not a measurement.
{"formula": "NdCoC2", "space_group": "Cc", "property": "surface energy and work function", "of": {"face": "(0 1 0)", "termination": "C, with NdCoC at 0.57 Å beneath it as cut"}, "method": {"name": "r²SCAN on a slab", "program": "our DFT code", "known_error": "In our r²SCAN tests on four faces of Fe and Ni, work functions were 0.25 to 1.0 eV too low, and Fe's mean surface energy matched measurement; other magnets' are untested."}, "notes": ["The slab was started in the crystal's magnetic order, and no other was tried at the face.", "The surface stress is rough: in our test on one face of a metal, it went from 0.8 to 1.9 N/m with the mesh and the thickness.", "The cut breaks 20.8 Nd–C (2.72 to 2.74 Å), 15.6 Nd–Co (3.01 to 3.04 Å) and 5.2 Co–C (1.97 Å) bonds per nm², for the two new faces together.", "The slab is bare and stoichiometric. A learned potential (PET-OMat) chose its cut and starting positions, from which r²SCAN relaxed it. A reconstruction may have been missed, and no other thickness was tried.", "The remaining notes are on the crystal's structure and ground state.", "Nd is calculated as trivalent, with its 4f electrons held in the core, so their moment and levels are left out. Its PAW file is pslibrary's, regenerated with an added f projector that was set by agreement with VASP."], "caution": "Some of these results are doubtful; see the notes after them.", "structure": {"cell": {"a": 5.352, "b": 5.358, "c": 7.361, "beta": 101.84}, "sites": [["Nd", "4a", 0, 0.0731, 0], ["Co", "4a", 0.0567, 0.4293, 0.6949], ["C", "4a", 0.3295, 0.1803, 0.7731], ["C", "4a", 0.4828, 0.0757, 0.9268]], "relaxed_in": "r²SCAN", "starting_structure": "a calculated one from the Materials Project", "slab": {"atoms": 32, "thickness_A": 10.7, "surface_cell": {"a": 5.35, "b": 7.36, "gamma": 101.8}}}, "values": {"surface_energy_J_per_m2": 1.49, "work_function_eV": 3.21, "tensile_surface_stress_averaged_over_directions_N_per_m": -0.2, "outer_atoms_move_out_from_slab_middle_A": {"C": -0.38}}, "ground_state": {"method": "r²SCAN", "program": "our DFT code", "energy_above_hull_meV_per_atom": 0, "magnetic_order_without_4f_moments": "antiferromagnetic", "kind_of_order_is_decided_in_this_method": false}, "notes_on_the_results": {"notes": ["Those differ slightly, which adds to the error of any difference between the runs, and can by itself fail a check.", "The remaining notes are on the crystal's structure and ground state.", "The magnetic order is undecided, since the lowest states are too close to rank with confidence. Only some starts reach its moments, and DFT often gives such a metal moments that the real one lacks, so this one's may not be real. In the real crystal, ordered 4f spins can induce such weak moments, and set their order."]}, "run_times": {"this_property": ["The learned potential PET-OMat, first guess at the structure, which DFT may not use (16 atoms): 8 s on 4 vCPUs (AMD EPYC).", "The learned potential PET-OMat, screening and relaxations of candidate slabs, 4 runs (at most 96 atoms): from 91 s (1 face) to 5.6 min (13 faces) on 16 vCPUs (AMD EPYC), summing to 12 min.", "Our DFT code, r²SCAN relaxation in a fixed cell, 4 runs (spin-polarised, cell with vacuum): from 5.3 min (32 atoms, 35 k-points, 5 steps) to 11 min (48 atoms, 25 k-points, 6 steps) on 16 vCPUs, summing to 31 min.", "Our DFT code, r²SCAN single point, 9 runs (spin-polarised): from 36 s (16 atoms, 1,144 k-points) to 40 min (64 atoms, 64 k-points, cell with vacuum) on 16 vCPUs, summing to 2.0 h.", "Our DFT code, r²SCAN relaxation in a fixed cell (64 atoms, 25 k-points, spin-polarised, cell with vacuum, 8 steps): 2.9 h on 16 vCPUs (Intel Xeon).", "Together these used 89 vCPU-hours.", "These runs were for 5 cuts of its faces together."]}}